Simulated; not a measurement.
{"formula": "PtTe2", "space_group": "Pnma", "property": "band gap", "method": {"name": "HSE06, without phonons or spin–orbit coupling, but for the values that name the coupling", "program": "dft", "known_error": "In our tests HSE06 closed several narrow gaps, of up to 0.3 eV, and an optical one of 0.75 eV. A zero can also be false where the real crystal has a lower symmetry."}, "notes": ["The calculation keeps the crystal's symmetry, so it could miss a gap that needs orbitals or charges to order, or atoms to pair."], "values": {"band_gap_eV": 0.0, "band_gap_with_spin_orbit_eV": 0.0}, "measured": ["Measured on PtTe2 (1T monolayer, P-3m1): band gap 0.51 eV (monolayer, film, scanning tunneling spectroscopy).", "Measured on PtTe2 (layered 1T, P-3m1): band gap 0.5 eV (monolayer, scanning tunneling spectroscopy)."], "structure": {"cell": {"a": 12.07, "b": 4.027, "c": 6.424}, "sites": [["Pt", "4c", 0.1369, 0.25, 0.0856], ["Te", "4c", 0.2304, 0.25, 0.4676], ["Te", "4c", 0.4929, 0.25, 0.7336]], "relaxed_in": "r²SCAN+rVV10", "starting_structure": "a calculated one from the Alexandria database"}, "ground_state": {"method": "r²SCAN+rVV10", "program": "dft", "energy_above_hull_meV_per_atom": 90, "band_gap_eV": 0.0, "band_gap_with_spin_orbit_eV": 0.0, "magnetic_order": "none"}, "notes_on_the_results": {"notes": ["When HSE06 is made self-consistent with spin–orbit coupling, there is still no gap.", "The remaining notes are on the crystal's structure and ground state.", "The crystal lies 90 meV per atom above another structure of this formula, a measured one (COD 1537197) in space group P-3m1."]}, "run_times": {"this_property": ["HSE06 single point with band energies (12 atoms, 64 k-points, bands at 6 k-points): 93 s on 16 vCPUs (Intel Xeon).", "HSE06 single point (12 atoms, 64 k-points): 37 s on 16 vCPUs (Intel Xeon).", "r²SCAN+SOC single point with band energies (12 atoms, 120 k-points, with a search for the band edges over many further k-points): 28 s on 16 vCPUs (Intel Xeon).", "HSE06+SOC single point with band energies (12 atoms, 64 k-points, bands at 3 k-points): 12 min on 16 vCPUs (Intel Xeon).", "r²SCAN single point, 2 runs (12 atoms): 15 s (30 k-points) and 57 s (270 k-points) on 4 vCPUs (Intel Xeon).", "r²SCAN single point with band energies (12 atoms, 162 k-points, bands at 150 k-points): 33 s on 16 vCPUs (Intel Xeon).", "Together these used 4.2 vCPU-hours."]}}